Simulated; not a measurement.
{"formula": "CsGaH3", "space_group": "P-1", "property": "effective masses", "method": {"name": "r²SCAN without spin–orbit coupling or phonons, as the bare bands' conductivity masses, averaged over each edge's carriers at 300 K", "program": "The DFT code and BoltzTraP2 26.3.1", "known_error": "In our tests against HSE06 with spin–orbit coupling, r²SCAN's mean masses were 8% off for the electrons of 12 semiconductors and 13% off for the holes of nine, which were mostly too light."}, "notes": ["A carrier's mass is the harmonic mean over directions.", "The distance to the next band is the least at one k-point, among the states within 0.1 eV of the edge.", "Coordinates of k are in the reciprocal axes of the conventional cell.", "The remaining notes are on the crystal's structure and ground state.", "The gap in r²SCAN is typically 20 to 30% too narrow, by our tests."], "structure": {"cell": {"a": 5.191, "b": 6.033, "c": 7.005, "alpha": 113.98, "beta": 82.21, "gamma": 90.59}, "sites": [["Cs", "2i", 0.2124, 0.1557, 0.298], ["Ga", "2i", 0.4106, 0.407, 0.8343], ["H", "2i", 0.2343, 0.5856, 0.7814], ["H", "2i", 0.2482, 0.1703, 0.8071], ["H", "2i", 0.3649, 0.6942, 0.3705]], "relaxed_in": "r²SCAN", "starting_structure": "a calculated one from the Alexandria database"}, "values": {"electron_mass_mₑ": 0.49, "electron_masses_by_direction_mₑ": {"at 11° from [01−1]": 0.42, "at 5° from [011]": 0.44, "at 10° from the normal to the bc plane": 0.69}, "electron_density_of_states_mass_mₑ": 0.79, "effective_density_of_conduction_states_at_300_K_per_cm3": 1.8e+19, "conduction_bottom_at": "near k = (0.16, 0.02, 0.31)", "distance_to_the_next_conduction_band_eV": 0.66, "hole_mass_mₑ": 2.5, "hole_masses_by_direction_mₑ": {"at 18° from the normal to the ab plane": 1.1, "at 9° from b": 5.4, "at 10° from the normal to the bc plane": 9.4}, "hole_density_of_states_mass_mₑ": 3.6, "effective_density_of_valence_states_at_300_K_per_cm3": 1.7e+20, "valence_top_at": "zone-boundary point k = (0, 0, 0.5)", "distance_to_the_next_valence_band_eV": 1.3}, "ground_state": {"method": "r²SCAN", "program": "dft", "energy_above_hull_meV_per_atom": 3, "magnetic_order": "none"}, "run_times": {"this_property": ["r²SCAN single point with band energies, 5 runs (10 atoms, 48 k-points): from 4 s (bands at 278 k-points) to 8 s (bands at 320 k-points) on 16 vCPUs (AMD EPYC), summing to 30 s.", "r²SCAN single point with band energies (10 atoms, 48 k-points, bands at 1 k-point): 6 s on 4 vCPUs (AMD EPYC).", "BoltzTraP2, band interpolation and Boltzmann transport (10 atoms, 2 bands, 637 irreducible k-points): 8 s on 4 vCPUs (Intel Xeon).", "Together these used 8.9 vCPU-minutes."]}}